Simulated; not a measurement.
{"formula": "GdYPt2Ga4", "space_group": "Amm2", "property": "plasma frequency and Fermi velocity", "method": {"name": "r²SCAN", "program": "The DFT code and BoltzTraP2 26.3.1", "known_error": "In our tests on 28 metals, its plasma frequencies missed the measured ones by 13% in the median and were mostly too high, most of all in the magnets Fe and FeSn, at 1.7 and 2.6 times the measured."}, "notes": ["BoltzTraP2 interpolated the bands from 4456 irreducible k-points. The sums over the Fermi surface are at 300 K, without spin–orbit coupling, averaged over magnetic domains. The plasma frequency is Drude's, unscreened. All electrons are taken to have one mean free path λ, which isn't calculated. Correlations that make electrons heavier are left out.", "These are the figures of the magnetic order that is given, and can change much with that order.", "The remaining notes are on the crystal's structure and ground state.", "r²SCAN can choose the wrong magnetic order in a metal."], "caution": "The crystal's structure or ground state is in some doubt; see the notes after the results.", "values": {"plasma_frequency_eV": 3.7, "rms_fermi_velocity_1e5_m_per_s": 5.24, "resistivity_times_mean_free_path_1e-16_ohm_m2": 20.4, "lowest_plasma_frequency_eV": 3.44, "highest_plasma_frequency_eV": 3.93, "resistivity_times_mean_free_path_along_best_axis_1e-16_ohm_m2": 18.7, "resistivity_times_mean_free_path_along_worst_axis_1e-16_ohm_m2": 22.2}, "structure": {"cell": {"a": 6.629, "b": 4.377, "c": 10.184}, "sites": [["Gd", "2a", 0, 0, 0], ["Y", "2b", 0.5, 0, 0.1713], ["Pt", "2a", 0, 0, 0.288], ["Pt", "2b", 0.5, 0, 0.8826], ["Ga", "4c", 0.197, 0, 0.716], ["Ga", "4c", 0.3041, 0, 0.4542]], "relaxed_in": "r²SCAN", "starting_structure": "a calculated one from the Open Quantum Materials Database"}, "ground_state": {"method": "r²SCAN", "program": "dft", "energy_above_hull_meV_per_atom": 1, "magnetic_order": "antiferromagnetic", "kind_of_order_is_decided_in_this_method": false}, "notes_on_the_results": {"notes": ["The plasma frequency is 3.93 eV along b, 3.72 along c and 3.44 along a, with a root mean square of 3.70. On their own k-mesh, these sums have 0.35 states per eV and atom at the Fermi level.", "The resistivity times λ is 18.7 × 10⁻¹⁶ Ω m² along b, 20.5 along c and 22.2 along a, with a harmonic mean of 20.4.", "The remaining notes are on the crystal's structure and ground state.", "The magnetic order is undecided, since the lowest states are too close to rank with confidence."]}, "run_times": {"this_property": ["r²SCAN single point with band energies, 20 runs (16 atoms, 378 k-points, spin-polarised): from 2.5 min (bands at 84 k-points) to 7.8 min (bands at 515 k-points) on 16 vCPUs, summing to 95 min.", "BoltzTraP2, band interpolation and Boltzmann transport, 4 runs (16 atoms, 12 bands): from 6 s (84 irreducible k-points) to 16 s (1,546 irreducible k-points) on 4 vCPUs (Intel Xeon), summing to 37 s.", "BoltzTraP2, band interpolation and Boltzmann transport (16 atoms, 12 bands, 4,456 irreducible k-points): 61 s on 32 vCPUs (AMD EPYC).", "Together these used 26 vCPU-hours."]}}